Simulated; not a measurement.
{"formula": "LiRaVF6", "space_group": "C2", "property": "magnetic ordering temperature, exchange couplings and magnons", "method": {"name": "r²SCAN+U (U = 1 eV on V) fit to collinear orders' energies, with a classical Monte Carlo", "program": "The DFT code and UppASD 6.0.2", "known_error": "On oxides and fluorides with a U it was mostly too low, and came within a quarter of the measured ordering temperature for 7 of 9 in our first test but only 1 of 11 in a second, where it gave 0.1 to 2 times the measured one, and it was far too high for a ferromagnetic iodide."}, "notes": ["These values belong to the calculated collinear order, which may well not be the real one, and another order would have others.", "The couplings are from the energies of collinear orders, with the relaxed crystal held. 20 runs were made, in cells of up to 36 atoms. The k-meshes have 18 to 45 points.", "The Curie–Weiss temperature is much rougher than an ordering temperature, and can have the wrong sign where couplings compete.", "A coupling's neighbours are the number of such pairs that an atom of its first site has, on average.", "With the same couplings, quantum spins S would have mean-field and Curie–Weiss temperatures (S + 1)/S times as large as these classical ones.", "With a U the couplings and magnons may still be too strong. Classical spins order too low, which can hide that in the temperature.", "The values leave out spin–orbit coupling.", "The remaining notes are on the crystal's structure and ground state.", "The crystal's structure is within 0.1 Å of space group P312.", "Nearly all the compounds of Ra from which the hull is built are copies of like elements' compounds, so a missing competing phase is likelier than usual.", "In our tests on five chlorides and bromides, the gap in r²SCAN with a U was up to 1.5 eV too narrow. We have tested no fluoride, whose gap may be several eV too narrow.", "r²SCAN+U can choose the wrong magnetic order, or give one to a crystal that really has none.", "With a U, an order of the d orbitals can distort a crystal far more than it really does."], "caution": "The crystal's structure or ground state is in some doubt; see the notes after the results.", "structure": {"cell": {"a": 5.321, "b": 9.126, "c": 5.724, "beta": 90.62}, "sites": [["Li", "2a", 0, 0, 0], ["Ra", "2b", 0, 0.3313, 0.5], ["V", "2a", 0, 0.6647, 0], ["F", "4c", 0.1115, 0.8271, 0.1963], ["F", "4c", 0.1854, 0.5311, 0.1979], ["F", "4c", 0.201, 0.1443, 0.1954]], "relaxed_in": "r²SCAN+U (U = 1 eV on V)", "starting_structure": "a guess, made by putting other elements into another crystal's structure, with its cell estimated from like compounds, by learned potentials and a fit to DFT's volumes"}, "values": {"curie_temperature_K": 0.31, "mean_field_temperature_K": 0.39, "curie_weiss_temperature_K": 0.39, "model_keeps_the_order": true, "magnon_bandwidth_meV": 0.17, "spin_wave_stiffness_meV_Å2": 0.63, "exchange_stiffness_pJ_per_m": 0.0, "mean_spins_with_what_they_induce_μB": {"V": 2.0}, "chief_couplings": [{"pair": "V–V", "distance_Å": 5.28, "neighbours": 4, "J_meV": 0.01}, {"pair": "V–V", "distance_Å": 5.32, "neighbours": 2, "J_meV": 0.0}, {"pair": "V–V", "distance_Å": 5.72, "neighbours": 2, "J_meV": 0.0}, {"pair": "V–V", "distance_Å": 7.77, "neighbours": 6, "J_meV": 0.0}, {"pair": "V–V", "distance_Å": 7.81, "neighbours": 4, "J_meV": 0.01}, {"pair": "V–V", "distance_Å": 7.86, "neighbours": 2, "J_meV": 0.0}]}, "ground_state": {"method": "r²SCAN+U", "program": "dft", "energy_above_hull_meV_per_atom": 33, "magnetic_order": "ferromagnetic", "kind_of_order_is_decided_in_this_method": false}, "notes_on_the_results": {"notes": ["They are fitted to E = −Σ J e·e over pairs of unit vectors, so a positive J favours parallel spins. There are 7 couplings, out to 7.9 Å, which take in those of longer bonds. The fit misses the energies by 0.00 meV per spin, where those energies span 0.09 meV per spin.", "All of one atom's couplings add up to: V +0.10 meV.", "In the model this order is stable against every small turn, so no spiral, canting or other order lies lower.", "The magnons are from linear spin-wave theory without anisotropy. Their stiffness is the geometric mean of three principal values that run from 0.33 to 0.90 meV Å².", "The remaining notes are on the crystal's structure and ground state.", "The crystal's relaxation began in space group P312 with 9 atoms in the primitive cell, and didn't keep that symmetry.", "The magnetic order is undecided, since the lowest states are too close to rank with confidence."]}, "run_times": {"this_property": ["r²SCAN+U single point, 6 runs (18 atoms, spin-polarised): from 83 s (30 k-points) to 2.7 min (36 k-points) on 4 vCPUs (Intel Xeon), summing to 13 min.", "r²SCAN+U single point, 14 runs (spin-polarised): from 37 s (18 atoms, 45 k-points) to 2.4 min (36 atoms, 18 k-points) on 16 vCPUs (Intel Xeon), summing to 18 min.", "UppASD, classical Heisenberg Monte Carlo temperature scan with the model's ground state and spin waves (1 spin and 10 couplings per cell, supercells of some thousands of spins): 17 s on 16 vCPUs (Intel Xeon).", "Together these used 5.7 vCPU-hours."]}}